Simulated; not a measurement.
{"formula": "La2RuAu", "space_group": "P2/m", "property": "Mössbauer parameters", "of": {"nucleus": "99Ru"}, "method": {"name": "r²SCAN", "program": "dft", "known_error": "In our tests its isomer shifts missed 11 measured ones by 0.06 mm/s on average, of a range of 1.9."}, "notes": ["The parameters are for atoms at rest. Velocities are for the γ ray of 89.4 keV. The coupling is eQVzz, for the excited level's tabulated quadrupole moment Q of +231 mb (Stone, IAEA, INDC(NDS)-0833, 2021).", "The isomer shift is against Ru metal, from the density at the nucleus by a straight line that is fitted to the measured shifts of 11 sites. Four of those are complex ions, which we calculated in salts of our own choice. We haven't compared this nucleus's calculated couplings with measured ones.", "Spin–orbit coupling is left out, which can move the gradients at and beside Au. In our tests it moved some heavy elements' by next to nothing, and Bi's in Bi₂Se₃ by over half."], "caution": "The crystal's structure or ground state is in some doubt; see the notes after the results.", "values": {"sites": {"Ru": {"isomer_shift_mm_per_s": 0.0, "quadrupole_coupling_mm_per_s": -0.83, "Vzz_1e21_V_per_m2": -10.8, "asymmetry": 0.18, "Vzz_axis": "at 87° to its shortest bond (to La)"}}}, "structure": {"cell": {"a": 3.51, "b": 3.787, "c": 7.583, "beta": 98.97}, "sites": [["La", "2m", 0.4097, 0, 0.2287], ["Ru", "1b", 0, 0.5, 0], ["Au", "1f", 0, 0.5, 0.5]], "relaxed_in": "r²SCAN", "starting_structure": "a calculated one from the Alexandria database"}, "ground_state": {"method": "r²SCAN", "program": "dft", "energy_above_hull_meV_per_atom": 62, "magnetic_order": "none"}, "notes_on_the_results": {"notes": ["By Löwdin's projections, Ru's d orbitals hold 7.51 electrons, and dxy + dx²−y² − (dxz + dyz)/2 − dz² is +0.13, with z along the axis of Vzz. These counts move charge from anions to cations, so they compare only between sites with like neighbours, and to about 0.03 electron. A positive imbalance makes Vzz more positive, but uneven p orbitals, which aren't counted, often outweigh it.", "The remaining notes are on the crystal's structure and ground state.", "Another structure of this formula, one from OQMD in space group Amm2, lies 59 meV per atom below the crystal."]}, "run_times": {"this_property": ["r²SCAN single point with electric field gradients, 2 runs (4 atoms): 35 s (4,032 k-points) and 1.8 min (10,450 k-points) on 16 vCPUs (Intel Xeon).", "r²SCAN single point (4 atoms, 2,100 k-points): 41 s on 16 vCPUs (Intel Xeon).", "Together these used 48 vCPU-minutes."]}}